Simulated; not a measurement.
{"formula": "Ca2Sb2S5", "space_group": "P2_1/c", "property": "self-trapping of a carrier as a small polaron", "of": {"carrier": "electron"}, "method": {"name": "r²SCAN+rVV10 supercell at one k-point, searched from several distortions in PBEsol, with the carrier's self-interaction avoided by taking its energy from an orbital of the distorted, neutral cell and its forces from a run with a twentieth of it, and corrected for the cell's size", "program": "VASP 6.6.1, with our DFT code for the permittivities, and pydefect 0.10.1 for the correction", "known_error": "In 34 cases in oxides and halides, of which only three were free holes, it agreed with measurement on whether a carrier traps itself."}, "notes": ["A starting distortion around a single atom was calculated for Sb, and for no other element.", "The values leave out spin–orbit coupling.", "The remaining notes are on the crystal's structure and ground state.", "The gap in r²SCAN+rVV10 is typically 20 to 30% too narrow, by our tests."], "structure": {"cell": {"a": 15.04, "b": 5.689, "c": 11.33, "beta": 111.17}, "sites": [["Ca", "4e", 0.1059, 0.2211, 0.3068], ["Ca", "4e", 0.3342, 0.231, 0.1672], ["Sb", "4e", 0.124, 0.7421, 0.5721], ["Sb", "4e", 0.3846, 0.6596, 0.9467], ["S", "4e", 0.0976, 0.7225, 0.2754], ["S", "4e", 0.1209, 0.191, 0.0633], ["S", "4e", 0.2983, 0.7309, 0.1581], ["S", "4e", 0.3044, 0.2206, 0.4033], ["S", "4e", 0.4998, 0.0111, 0.6534]], "relaxed_in": "r²SCAN+rVV10", "starting_structure": "a measured one from the Crystallography Open Database"}, "values": {"trapping_energy_eV": 0.0}, "ground_state": {"method": "r²SCAN+rVV10", "program": "our DFT code", "energy_above_hull_meV_per_atom": 1, "magnetic_order": "none"}, "notes_on_the_results": {"notes": ["The supercell has 72 atoms, and its images lie 11.4 Å apart. In that cell, at one mean-value k-point, away from Γ, VASP relaxed four starting distortions with PBEsol, and then with r²SCAN+rVV10 the lowest that stayed localised and the likeliest that didn't. In r²SCAN+rVV10, at that k-point, the undistorted cell's lowest empty orbital is 58% on Sb, 35% on S and 6% on Ca, counting only what lies within spheres about the atoms, which would miss much of it if it is s-like. The electron's level is the energy of the lowest empty orbital of the distorted, neutral cell.", "A localised electron is only metastable, and costs 0.06 eV more than a free one at the conduction-band bottom. So the trapping energy is given as 0, though that cost is within this method's error. Its level lies 0.43 eV below that edge, and the distortion costs 0.49 eV.", "32% of its orbital is on one Sb, with 27% on another Sb and 26% in all on two S, up to 5.7 Å away. The first Sb's 3 bonds to S, of 2.45 to 2.50 Å, lengthen by between 0.02 and 0.33 Å. The Sb moves 0.21 Å relative to those neighbours. Another bond of 2.48 Å, between one S and one Sb, lengthens by 0.25 Å.", "These energies already include pydefect's correction for the cell's small size, mostly for the ions' polarisation beyond it. It lowers the electron's energy by 0.12 eV and deepens its level by 0.25 eV, but those parts depend on the supercell, and only the totals belong to the crystal. The correction uses a high-frequency permittivity of 6.5 to 7.6 by axis, and a static permittivity of 12.1 to 19.0 by axis."]}, "run_times": {"this_property": ["Our DFT code, r²SCAN single point (36 atoms, 12 k-points): 28 s on 4 vCPUs (AMD EPYC).", "Our DFT code, r²SCAN single point (36 atoms, 48 k-points): 23 s on 16 vCPUs (AMD EPYC).", "Our DFT code, r²SCAN single point with band energies, 6 runs (36 atoms, 12 k-points): from 13 s (bands at 10 k-points) to 52 s (bands at 60 k-points) on 16 vCPUs (AMD EPYC), summing to 2.6 min.", "Our DFT code, r²SCAN DFPT Γ-point phonons, permittivity and Born charges with their ground state (36 atoms, 18 k-points): 92 min on 16 vCPUs (Intel Xeon).", "pydefect, finite-size charge corrections, 4 runs: 2 to 5 s each on 4 vCPUs (AMD EPYC), summing to 14 s."]}}